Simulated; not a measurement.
{"formula": "Cu3SiS4", "space_group": "I-42m", "property": "orbital make-up of the electronic states", "method": {"name": "r²SCAN, with Löwdin's projections of the states", "program": "our DFT code", "known_error": "In our tests on 61 crystals, our DFT code and VASP agreed within 0.05 eV on a centre and 1 point on a share nine times in ten, but another choice of orbitals often changes a share by 10 to 60% of itself, and typically moves a centre by 0.1 eV, or by 0.3 for an early metal's d and 0.7 for a metal's p."}, "notes": ["Our DFT code projects the states on free atoms' orbitals, made orthogonal by Löwdin's method, and our own script averages over energy, so counts and shares are approximate.", "A shell's centre is the mean energy of the middle 80% of its filled states, over all its element's atoms, and its marks are the means around their 10% and 90% points. Its count includes its share of the bonds, so a formally empty shell has one too.", "Energies are from the Fermi level, and states are counted down to −12 eV, or −17 for Si 3p and S 3p. A shell may have gaps between its marks, so its centre is a mean and needn't be a level. Weight in a distant band can pull a mark far out, and the centre too.", "Densities of states are of both spins, and are converged to about 5%, except beside narrow peaks and in dips. Those at the Fermi level are averaged over about 0.1 eV, so beside a steep edge they take in its tail.", "The rest of the states lies in shells that aren't named, such as most elements' outer s, or in no orbital, as between the atoms. Most metals' empty p shells aren't projected on, so their neighbours' counts and shares take in part of that weight."], "values": {"filled_shells": {"Cu 3d": {"electrons_per_atom": 9.7, "centre_eV": -2.13, "lower_mark_eV": -4.1, "upper_mark_eV": -0.8}, "Si 3p": {"electrons_per_atom": 2.2, "centre_eV": null, "lower_mark_eV": null, "upper_mark_eV": -2.3}, "S 3p": {"electrons_per_atom": 4.8, "centre_eV": -4.1, "lower_mark_eV": -6.5, "upper_mark_eV": -0.7}}, "states_at_the_fermi_level_per_eV_per_atom": 0.83, "mean_states_per_eV_per_atom_in_ranges_from_the_fermi_level": {"−1.5 to 0 eV": 1.0, "−0.3 to 0 eV": 0.74, "0 to 0.3 eV": 0.41, "0 to 1.5 eV": 0.083}, "shares_at_the_fermi_level_percent": {"S 3p": 49, "Cu 3d": 46, "Si 3p": 1, "the rest": 4}, "states_at_the_fermi_level_per_eV_per_atom_of_its_element": {"Cu 3d": 1.02, "Si 3p": 0.053, "S 3p": 0.82}}, "structure": {"cell": {"a": 5.187, "c": 10.357}, "sites": [["Cu", "2a", 0, 0, 0], ["Cu", "4d", 0, 0.5, 0.25], ["Si", "2b", 0, 0, 0.5], ["S", "8i", 0.2386, 0.2386, 0.379]], "relaxed_in": "r²SCAN", "starting_structure": "a calculated one from the Alexandria database"}, "ground_state": {"method": "r²SCAN", "program": "our DFT code", "energy_above_hull_meV_per_atom": 0, "magnetic_order": "none"}, "notes_on_the_results": {"notes": ["Part of Si 3p lies far down, among the s bands, which pull its lower mark down to −14.0 eV, and can pull its centre too, which comes out at −7.58 eV, so neither is given as a value.", "Within 1.5 eV of the Fermi level the density of states, per eV and atom and averaged over about 0.1 eV, is highest (1.59) at the lower end of that range. Within 1.5 eV of the Fermi level it is lowest (0.000) at the upper end of that range."]}, "run_times": {"this_property": ["Our DFT code, r²SCAN single point with density of states (8 atoms, 8×8×8 k-mesh, 14×14×14 k-mesh for the density of states): 19 s on 16 vCPUs (AMD EPYC)."]}}